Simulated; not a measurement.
{"material": "amorphous Si₆₅Al₃₀B₅ oxynitride with 56% N", "family": "silicate glasses and oxynitrides", "design": {"base": "Si", "second": "B", "second_percent": 5, "third": "Al", "third_percent": 30, "fourth": null, "fourth_percent": 0, "nitrogen": 56}, "nominal_atomic_percent": {"Al": 12.37, "B": 2.06, "N": 32.91, "O": 25.86, "Si": 26.8}, "method": "One cell of this glass, which learned potentials quenched from the melt and DFT then relaxed. One cell's values scatter about the glass's. Springs kept the hot anions from pairing. So fast a quench leaves more disorder than a real glass has, and the composition may really crystallise or unmix. VASP then calculated the cells in r²SCAN+rVV10 at one k-point, without spin. A cell counts as relaxed if no force is over 0.15 eV/Å. A learned potential proposes how the ions follow a strain or a field, and directions in which it slides are pinned. That can leave one cell's modulus a fifth too high. The moduli are Voigt's averages, an upper bound. Neighbours are counted within 1.32 times the cation's usual distance to its three nearest anions, and their means are over the cations. The mean bond length averages each kind of bond's median. The formation energy is from the elements' crystals and molecules, whose runs had their own cutoff and k-meshes, with no correction. The electrons' responses are plain r²SCAN's. The spectrum is of independent electrons on a finer mesh, with the empty bands raised by HSE06's shift. Tauc's line is fitted where α is 30,000 to 200,000 per cm, and no gap is given where it ends well below the cells' lowest transitions. The index is at 633 nm, from ε∞ in a finite field, with that spectrum's dispersion.", "check_against_measurements": {"summary": "Against measurements on dense films and bulk glasses of oxides and oxynitrides, this method's mean error, and its root-mean-square error in a change, were: density 1% low and 5% (45 cases); Young's modulus 18% low and 21% (29 cases); index 1% high and 3% (34 cases); dielectric constant κ 3% low and 37% (76 cases); Tauc gap 13% low and 23% (31 cases, and 1 with no value). Over amorphous materials of all sorts, they were 1% high and 2% for 50 bond lengths, and 1% high and 13% for 53 coordination numbers. No formation energy or thermal conductivity was compared.", "properties": {"density": {"bar": "met", "least_change_taken_as_resolved": "12%"}, "Young's modulus": {"bar": "missed, with an error in a change of 21% (23% among films), against a bar of 11% and 64% for predicting no change", "least_change_taken_as_resolved": "26%"}, "refractive index": {"bar": "missed, with an error in a change of 4.1% among films, against a bar of 3.5% and 19% for predicting no change", "least_change_taken_as_resolved": "7%"}, "dielectric constant κ": {"bar": "missed, with an error in a change of 37% (45% among films), against a bar of 15% and 90% for predicting no change", "least_change_taken_as_resolved": "45%"}, "Tauc gap": {"bar": "missed, with an error in a change of 23%, against a bar of 9% and 39% for predicting no change", "least_change_taken_as_resolved": "26%"}, "mean bond length": {"bar": "missed, with an error in a change of 2.7% among films, against a bar of 2% and 22% for predicting no change", "least_change_taken_as_resolved": "4%"}, "mean coordination number": {"bar": "missed, with an error in a change of 13% (15% among films), against a bar of 10% and 69% for predicting no change", "least_change_taken_as_resolved": "17%"}}}, "atoms_in_the_cell": {"Al": 12, "B": 2, "N": 32, "O": 25, "Si": 26}, "density_g_per_cm3": 2.693, "youngs_modulus_gpa": 150.015, "mean_coordination": 4.05, "mean_bond_length_angstrom": 1.749, "formation_energy_ev_per_atom": -1.843, "static_dielectric_constant": 6.974, "refractive_index": 1.789, "tauc_gap_ev": 5.099, "bulk_modulus_gpa": 102.908, "shear_modulus_gpa": 59.67, "electronic_dielectric_constant": 3.13, "hse06_gap_between_levels_at_gamma_ev": 4.331, "failures": [], "structure_from_the_learned_potential": {"cubic_cell_side_angstrom": 10.625, "positions_angstrom": {"Al": [[3.384, 10.512, 5.692], [3.18, 0.819, 0.948], [10.117, 1.705, 0.033], [5.221, 8.657, 6.863], [6.7, 4.764, 3.039], [10.466, 7.89, 7.485], [4.4, 7.783, 4.005], [3.89, 5.022, 2.76], [2.3, 2.217, 6.663], [7.521, 8.779, 3.118], [2.26, 8.738, 2.78], [2.041, 5.882, 9.516]], "B": [[4.464, 7.666, 9.48], [3.444, 1.923, 9.44]], "N": [[9.595, 9.46, 7.227], [10.524, 5.396, 4.913], [5.683, 8.575, 2.974], [3.232, 7.006, 2.701], [2.14, 1.656, 2.35], [4.993, 4.53, 9.337], [4.633, 7.668, 0.314], [10.067, 8.83, 0.5], [0.142, 6.769, 9.167], [4.795, 4.611, 6.865], [3.389, 2.474, 8.129], [1.35, 9.017, 8.695], [4.565, 10.273, 1.418], [4.827, 7.299, 5.681], [3.143, 1.654, 5.127], [5.289, 4.48, 1.745], [3.267, 7.142, 8.838], [8.724, 7.372, 3.231], [7.73, 9.78, 4.786], [9.94, 6.147, 1.083], [3.961, 2.346, 0.066], [3.429, 9.525, 4.032], [7.252, 3.415, 7.961], [1.334, 7.316, 6.616], [0.095, 0.715, 9.174], [0.443, 8.607, 2.853], [10.238, 0.772, 1.686], [7.31, 9.08, 1.177], [8.728, 4.658, 10.128], [10.57, 3.238, 1.08], [8.22, 7.522, 9.601], [5.485, 8.238, 8.679]], "O": [[2.802, 5.507, 5.378], [1.048, 3.36, 6.192], [1.943, 9.941, 1.361], [8.223, 4.269, 2.266], [9.128, 7.409, 5.88], [1.835, 7.644, 0.465], [1.882, 0.504, 7.054], [6.988, 6.017, 7.869], [9.038, 3.299, 5.815], [6.885, 1.843, 5.634], [8.254, 10.178, 9.426], [7.141, 8.477, 7.032], [6.629, 2.997, 0.027], [7.648, 5.382, 4.529], [8.716, 2.018, 9.766], [5.3, 10.317, 6.052], [8.648, 1.19, 7.295], [5.068, 5.23, 4.128], [2.835, 5.438, 0.444], [2.774, 3.928, 3.461], [2.737, 0.629, 9.656], [5.705, 0.654, 3.716], [3.413, 9.164, 6.954], [2.249, 4.751, 8.256], [0.104, 2.72, 3.82]], "Si": [[9.318, 6.232, 10.043], [8.428, 8.95, 6.107], [2.482, 8.064, 7.69], [8.946, 6.315, 4.59], [5.142, 3.629, 0.241], [6.507, 0.361, 5.11], [0.315, 9.9, 1.678], [3.251, 6.909, 0.99], [7.94, 2.493, 6.697], [1.531, 0.11, 8.613], [0.471, 2.159, 2.304], [3.75, 4.129, 8.191], [9.371, 4.453, 1.162], [0.717, 8.167, 10.057], [1.326, 5.955, 5.681], [5.576, 8.867, 1.193], [7.809, 3.289, 9.606], [2.762, 2.372, 3.708], [6.091, 4.674, 7.989], [10.466, 3.614, 5.156], [8.371, 9.002, 10.508], [9.978, 7.508, 2.102], [6.974, 7.526, 8.433], [9.318, 0.165, 8.326], [4.779, 10.117, 3.074], [4.473, 5.675, 5.62]]}}, "structure_relaxed_by_dft": {"cubic_cell_side_angstrom": 10.586, "positions_angstrom": {"Al": [[3.316, 10.508, 5.682], [3.157, 0.799, 0.911], [10.094, 1.691, 0.018], [5.183, 8.661, 6.836], [6.672, 4.73, 3.071], [10.392, 7.761, 7.385], [4.376, 7.782, 4.005], [3.882, 5.036, 2.744], [2.333, 2.307, 6.629], [7.475, 8.775, 3.118], [2.227, 8.688, 2.811], [2.013, 5.862, 9.537]], "B": [[4.432, 7.653, 9.443], [3.446, 1.923, 9.391]], "N": [[9.606, 9.403, 7.19], [10.448, 5.389, 4.813], [5.64, 8.579, 2.964], [3.221, 6.994, 2.699], [2.141, 1.619, 2.33], [5.027, 4.521, 9.33], [4.61, 7.667, 0.317], [10.025, 8.786, 0.478], [0.096, 6.718, 9.128], [4.796, 4.624, 6.86], [3.422, 2.484, 8.087], [1.355, 8.96, 8.625], [4.557, 10.276, 1.398], [4.895, 7.292, 5.649], [3.108, 1.709, 5.093], [5.294, 4.448, 1.756], [3.263, 7.086, 8.802], [8.647, 7.35, 3.23], [7.685, 9.78, 4.773], [9.884, 6.108, 1.099], [3.933, 2.348, 0.062], [3.386, 9.517, 4.023], [7.246, 3.412, 7.931], [1.314, 7.076, 6.637], [0.108, 0.701, 9.121], [0.421, 8.564, 2.839], [10.209, 0.748, 1.663], [7.29, 9.086, 1.195], [8.655, 4.631, 10.123], [10.525, 3.213, 1.091], [8.148, 7.49, 9.613], [5.444, 8.247, 8.649]], "O": [[2.875, 5.52, 5.311], [1.15, 3.734, 6.089], [1.948, 9.866, 1.334], [8.198, 4.219, 2.31], [9.074, 7.376, 5.877], [1.801, 7.552, 0.412], [1.882, 0.572, 7.003], [6.982, 6.032, 7.828], [9.106, 3.203, 5.868], [6.842, 1.896, 5.591], [8.22, 10.131, 9.383], [7.116, 8.512, 7.03], [6.599, 2.908, 0.033], [7.621, 5.323, 4.561], [8.716, 2.009, 9.689], [5.247, 10.329, 6.053], [8.535, 1.108, 7.251], [5.089, 5.191, 4.106], [2.86, 5.402, 0.479], [2.721, 3.947, 3.381], [2.742, 0.617, 9.596], [5.644, 0.688, 3.708], [3.343, 9.092, 6.878], [2.248, 4.706, 8.296], [0.168, 2.646, 3.845]], "Si": [[9.253, 6.202, 10.025], [8.399, 8.947, 6.089], [2.449, 7.947, 7.623], [8.905, 6.288, 4.575], [5.137, 3.604, 0.262], [6.457, 0.399, 5.097], [0.319, 9.833, 1.648], [3.24, 6.902, 0.992], [7.909, 2.466, 6.685], [1.54, 0.088, 8.553], [0.479, 2.118, 2.286], [3.776, 4.142, 8.203], [9.324, 4.421, 1.183], [0.689, 8.13, 9.976], [1.354, 5.611, 5.779], [5.556, 8.87, 1.186], [7.771, 3.255, 9.582], [2.733, 2.398, 3.66], [6.1, 4.682, 7.964], [10.385, 3.669, 5.05], [8.333, 8.976, 10.486], [9.916, 7.459, 2.118], [6.936, 7.54, 8.413], [9.292, 0.138, 8.285], [4.726, 10.11, 3.056], [4.506, 5.675, 5.593]]}}, "run_times": ["melt and quench on the learned potential PET-MAD-S 1.6 (with VASP's single points, to correct its pressure), 6 runs (97 atoms): 6,031 to 6,900 s each on 4 vCPUs (AMD EPYC).", "r²SCAN+rVV10 relaxation in VASP, 6 runs (97 atoms): 183 to 327 s each on 16 vCPUs (AMD EPYC, Intel Xeon).", "r²SCAN response to a field in VASP, 4 runs (97 atoms): 406 to 1,030 s each on 16 vCPUs (AMD EPYC, Intel Xeon).", "r²SCAN+rVV10 force constants in VASP, 4 runs (97 atoms): 385 to 443 s each on 16 vCPUs (AMD EPYC, Intel Xeon).", "r²SCAN+rVV10 elastic constants in VASP, 6 runs (97 atoms): 520 to 771 s each on 16 vCPUs (AMD EPYC, Intel Xeon).", "HSE06 levels in VASP, 4 runs (97 atoms): 90 to 120 s each on 16 vCPUs (AMD EPYC, Intel Xeon).", "r²SCAN optical spectrum in VASP, 4 runs (97 atoms): 283 to 428 s each on 16 vCPUs (AMD EPYC, Intel Xeon)."]}